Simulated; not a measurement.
{"formula": "CsCo2PuCl8", "space_group": "R32", "property": "band gap", "method": {"name": "HSE06, without phonons or spin–orbit coupling", "program": "dft", "known_error": "We have no test on such magnets, and in our tests on four magnetic dioxides of actinides HSE06 missed the measured gap by 0.3 eV on average."}, "notes": ["The least direct gap is taken within one spin.", "HSE06's band edges were sought on its k-mesh, at points where the ground state's bands lie at or near their edges, and where its own levels pointed to a narrower gap. So a place that symmetry doesn't fix is usually taken from those bands, and is only rough.", "Excitations within a partly filled d shell can absorb light far below this gap.", "HSE06 with spin–orbit coupling isn't set up here for magnets.", "Spin–orbit coupling, which is left out, splits a partly filled f shell, and may change this gap markedly.", "Coordinates of k are in the reciprocal axes of the conventional cell.", "The remaining notes are on the crystal's structure and ground state.", "A partly filled 5f shell has several states in r²SCAN, and a calculation can end in one that is up to 0.1 eV per atom above the lowest, with another gap and another ranking of the magnetic orders.", "r²SCAN puts the filled 5f levels of plutonium too high and the empty ones too low, so the real gap may be much wider than r²SCAN's, as it was by 1.5 to 2 eV in our tests of three dioxides.", "The ground state's two gaps alone don't show whether spin–orbit coupling has inverted the bands.", "r²SCAN+U+rVV10 can choose the wrong magnetic order, or give one to a crystal that really has none."], "caution": "The crystal's structure or ground state is in some doubt; see the notes after the results.", "values": {"band_gap_eV": 3.34, "gap_type": "indirect, but nearly direct", "valence_top_at": "near k = (0.33, 0.33, 0.5)", "conduction_bottom_at": "zone-boundary point k = (0.5, 0, 0.5)", "least_direct_gap_eV": 3.36, "least_direct_gap_at": "near k = (0.33, 0.33, 0.5)", "band_gap_with_spin_orbit_eV": null, "sizes_of_the_largest_moments_within_atomic_spheres_μB": {"Pu": 4.71, "Co": 2.57}}, "structure": {"cell": {"a": 6.33, "c": 29.125}, "sites": [["Cs", "3a", 0, 0, 0], ["Co", "6c", 0, 0, 0.2549], ["Pu", "3b", 0, 0, 0.5], ["Cl", "6c", 0, 0, 0.3305], ["Cl", "18f", 0.0044, 0.3301, 0.1063]], "relaxed_in": "r²SCAN+U+rVV10 (U = 2.3 eV on Co)", "starting_structure": "a calculated one from the Alexandria database"}, "ground_state": {"method": "r²SCAN+U+rVV10", "program": "dft", "energy_above_hull_meV_per_atom": 98, "band_gap_eV": 0.79, "band_gap_with_spin_orbit_eV": 0.37, "magnetic_order": "ferrimagnetic", "kind_of_order_is_decided_in_this_method": false}, "notes_on_the_results": {"notes": ["Both edges belong to the minority spin.", "The remaining notes are on the crystal's structure and ground state.", "The crystal's relaxation moved far from the starting structure.", "The ground state's moments on plutonium are the spins alone, without the orbital moments that spin–orbit coupling brings. The real moments on plutonium, and their order, may be quite different, or they may vanish.", "The magnetic order is undecided, since the lowest states are too close to rank with confidence."]}, "run_times": {"this_property": ["HSE06 single point with band energies, 2 runs (12 atoms, 25 k-points, bands at 4 k-points, spin-polarised): 98 s to 8.9 min each on 16 vCPUs.", "PBEsol+U single point, 2 runs (12 atoms, 16 k-points, spin-polarised): 23 to 37 s each on 4 vCPUs (Intel Xeon).", "PBEsol+U search for the lowest filling of the orbitals (12 atoms, 16 k-points, spin-polarised, light settings): 3.2 min on 4 vCPUs (Intel Xeon).", "Together these used 3.1 vCPU-hours."]}}